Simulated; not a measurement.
{"material": "amorphous Zn₄₈Sn₃₂Si₂₀ oxide", "family": "amorphous oxide semiconductors", "design": {"base": "Zn", "second": "Sn", "second_percent": 32, "third": "Si", "third_percent": 20, "fourth": null, "fourth_percent": 0}, "nominal_atomic_percent": {"O": 60.32, "Si": 7.94, "Sn": 12.7, "Zn": 19.05}, "method": "One cell of this glass, which learned potentials quenched from the melt and DFT then relaxed. One cell's values scatter about the glass's. Springs kept the hot anions from pairing. So fast a quench leaves more disorder than a real glass has, and the composition may really crystallise or unmix. VASP then calculated the cells in r²SCAN+rVV10 at one k-point, without spin. A cell counts as relaxed if no force is over 0.15 eV/Å. A learned potential proposes how the ions follow a strain or a field, and directions in which it slides are pinned. That can leave one cell's modulus a fifth too high. The moduli are Voigt's averages, an upper bound. Neighbours are counted within 1.32 times the cation's usual distance to its three nearest anions, and their means are over the cations. The mean bond length averages each kind of bond's median. The formation energy is from the elements' crystals and molecules, whose runs had their own cutoff and k-meshes, with no correction. The electrons' responses are plain r²SCAN's. ε∞ is from our DFT code, by perturbation theory on a 3×3×3 mesh, with the cells as VASP had relaxed them. The ions' part of κ is VASP's, with Born charges from a finite field at one k-point. The spectrum is VASP's, of independent electrons on a 3×3×3 mesh, with the empty bands raised by HSE06's shift. Tauc's line is fitted where α is 30,000 to 200,000 per cm, and no gap is given where it ends well below the cells' lowest transitions. The index is at 633 nm, from our DFT code's ε∞, with that spectrum's dispersion.", "check_against_measurements": {"summary": "Against measurements on dense films and bulk glasses of oxides and oxynitrides, this method's mean error, and its root-mean-square error in a change, were: density 1% low and 5% (45 cases); Young's modulus 18% low and 21% (29 cases); index 1% high and 3% (34 cases); dielectric constant κ 3% low and 37% (76 cases); Tauc gap 13% low and 23% (31 cases, and 1 with no value). Over amorphous materials of all sorts, they were 1% high and 2% for 50 bond lengths, and 1% high and 13% for 53 coordination numbers. No formation energy or thermal conductivity was compared. Those cases had ε∞ from VASP's finite field at one k-point, so the index and κ with our DFT code's ε∞ haven't been compared with measurements.", "properties": {"density": {"bar": "met", "least_change_taken_as_resolved": "12%"}, "Young's modulus": {"bar": "missed, with an error in a change of 21% (23% among films), against a bar of 11% and 64% for predicting no change", "least_change_taken_as_resolved": "26%"}, "refractive index": {"bar": "missed, with an error in a change of 4.1% among films, against a bar of 3.5% and 19% for predicting no change", "least_change_taken_as_resolved": "7%"}, "dielectric constant κ": {"bar": "missed, with an error in a change of 37% (45% among films), against a bar of 15% and 90% for predicting no change", "least_change_taken_as_resolved": "57%"}, "mean bond length": {"bar": "missed, with an error in a change of 2.7% among films, against a bar of 2% and 22% for predicting no change", "least_change_taken_as_resolved": "4%"}, "mean coordination number": {"bar": "missed, with an error in a change of 13% (15% among films), against a bar of 10% and 69% for predicting no change", "least_change_taken_as_resolved": "17%"}}}, "atoms_in_the_cell": {"O": 61, "Si": 8, "Sn": 13, "Zn": 19}, "density_g_per_cm3": 5.473, "youngs_modulus_gpa": 110.997, "mean_coordination": 4.875, "mean_bond_length_angstrom": 1.968, "formation_energy_ev_per_atom": -1.975, "static_dielectric_constant": 12.678, "refractive_index": 1.971, "bulk_modulus_gpa": 106.026, "shear_modulus_gpa": 41.869, "electronic_dielectric_constant": 3.753, "hse06_gap_between_levels_at_gamma_ev": 2.964, "failures": [], "structure_from_the_learned_potential": {"cubic_cell_side_angstrom": 10.681, "positions_angstrom": {"O": [[7.381, 7.716, 6.757], [9.613, 9.041, 5.239], [1.344, 7.907, 3.97], [3.029, 8.926, 5.653], [3.76, 5.597, 9.702], [0.876, 10.514, 3.851], [8.296, 2.082, 10.625], [9.579, 2.796, 5.078], [6.062, 4.43, 8.065], [9.25, 9.808, 1.769], [9.101, 6.204, 8.523], [9.704, 1.126, 7.1], [7.267, 10.446, 6.013], [6.26, 7.863, 1.621], [9.512, 3.57, 7.704], [4.947, 5.132, 1.351], [1.594, 6.776, 10.107], [3.089, 1.331, 4.917], [4.395, 4.18, 4.293], [7.645, 10.18, 9.995], [3.447, 8.235, 1.123], [4.311, 0.017, 7.412], [6.563, 6.771, 9.58], [2.988, 6.995, 7.636], [4.725, 0.268, 10.112], [7.229, 3.438, 5.848], [7.48, 3.749, 2.627], [7.4, 8.767, 3.93], [5.297, 2.844, 10.493], [5.059, 6.397, 6.324], [7.638, 4.728, 10.276], [4.55, 7.277, 3.971], [1.12, 2.828, 6.452], [2.783, 9.471, 9.51], [3.888, 3.413, 6.736], [8.808, 7.156, 0.27], [0.59, 7.514, 6.595], [4.237, 1.915, 2.128], [8.649, 0.519, 4.034], [1.489, 4.906, 8.337], [5.961, 1.836, 3.938], [10.647, 0.43, 9.527], [2.55, 0.16, 1.135], [0.924, 8.887, 0.803], [9.905, 7.287, 2.604], [6.756, 5.625, 4.378], [5.378, 8.879, 8.86], [2.021, 5.368, 5.035], [10.074, 4.514, 3.089], [10.379, 1.859, 1.682], [1.533, 2.754, 3.385], [1.495, 5.666, 2.075], [9.361, 9.341, 7.942], [1.112, 10.37, 7.23], [3.093, 1.868, 8.941], [9.511, 5.909, 5.264], [4.628, 10.309, 3.47], [6.629, 1.545, 8.287], [10.233, 4.54, 0.294], [6.403, 0.497, 1.584], [2.256, 3.359, 0.463]], "Si": [[4.187, 9.984, 8.852], [10.197, 2.604, 6.585], [8.112, 6.259, 9.831], [10.406, 10.603, 8.004], [5.405, 0.89, 2.779], [2.417, 6.142, 8.867], [8.233, 9.845, 4.808], [2.452, 9.321, 0.426]], "Sn": [[2.669, 3.272, 5.017], [0.216, 9.034, 2.64], [3.438, 1.829, 0.206], [5.557, 4.816, 10.058], [3.231, 6.946, 5.589], [5.508, 4.479, 5.992], [9.454, 0.523, 0.396], [6.528, 1.2, 10.346], [9.333, 7.45, 6.828], [0.795, 3.702, 1.71], [0.417, 6.088, 3.888], [1.043, 9.234, 5.637], [8.407, 4.418, 4.31]], "Zn": [[10.401, 4.681, 9.035], [7.488, 10.192, 7.92], [5.471, 3.561, 2.739], [3.068, 6.196, 0.947], [6.422, 8.63, 10.551], [4.676, 8.643, 2.57], [5.773, 7.281, 7.862], [7.624, 3.238, 7.974], [4.109, 10.521, 5.484], [0.041, 6.632, 0.64], [2.523, 0.903, 3.105], [8.114, 8.121, 2.099], [5.739, 6.206, 2.721], [4.715, 1.918, 7.798], [8.545, 3.716, 1.045], [2.196, 3.204, 8.09], [7.39, 1.591, 5.161], [6.445, 7.467, 5.023], [10.281, 1.509, 3.63]]}}, "structure_relaxed_by_dft": {"cubic_cell_side_angstrom": 10.654, "positions_angstrom": {"O": [[7.367, 7.694, 6.735], [9.597, 9.013, 5.207], [1.356, 7.882, 3.96], [3.042, 8.912, 5.632], [3.738, 5.594, 9.679], [0.882, 10.494, 3.854], [8.285, 2.088, 10.582], [9.562, 2.802, 5.069], [6.036, 4.391, 8.05], [9.212, 9.788, 1.784], [9.072, 6.188, 8.493], [9.678, 1.114, 7.078], [7.232, 10.4, 5.997], [6.23, 7.831, 1.611], [9.494, 3.558, 7.7], [4.933, 5.109, 1.344], [1.567, 6.791, 10.059], [3.089, 1.326, 4.899], [4.38, 4.171, 4.279], [7.638, 10.148, 9.987], [3.423, 8.196, 1.115], [4.3, 0.03, 7.387], [6.527, 6.747, 9.551], [3.001, 7.008, 7.609], [4.716, 0.257, 10.1], [7.218, 3.439, 5.841], [7.452, 3.731, 2.62], [7.376, 8.744, 3.906], [5.283, 2.834, 10.472], [5.045, 6.37, 6.307], [7.612, 4.712, 10.248], [4.532, 7.253, 3.953], [1.124, 2.81, 6.445], [2.768, 9.445, 9.48], [3.869, 3.409, 6.723], [8.772, 7.151, 0.264], [0.611, 7.502, 6.582], [4.232, 1.908, 2.129], [8.633, 0.533, 4.042], [1.49, 4.915, 8.287], [5.937, 1.825, 3.965], [10.627, 0.432, 9.51], [2.538, 0.15, 1.135], [0.899, 8.864, 0.812], [9.876, 7.267, 2.606], [6.753, 5.624, 4.359], [5.384, 8.877, 8.819], [2.012, 5.344, 5.025], [10.036, 4.504, 3.07], [10.358, 1.849, 1.671], [1.517, 2.742, 3.373], [1.504, 5.645, 2.079], [9.342, 9.305, 7.926], [1.124, 10.349, 7.222], [3.08, 1.854, 8.926], [9.496, 5.892, 5.259], [4.626, 10.273, 3.458], [6.615, 1.526, 8.262], [10.212, 4.538, 0.289], [6.41, 0.518, 1.585], [2.264, 3.361, 0.468]], "Si": [[4.17, 9.965, 8.824], [10.175, 2.595, 6.575], [8.081, 6.244, 9.798], [10.383, 10.57, 7.99], [5.406, 0.888, 2.786], [2.408, 6.156, 8.832], [8.21, 9.818, 4.789], [2.429, 9.286, 0.42]], "Sn": [[2.653, 3.258, 5.001], [0.2, 9.019, 2.653], [3.432, 1.822, 0.213], [5.532, 4.802, 10.027], [3.219, 6.932, 5.56], [5.492, 4.46, 5.978], [9.423, 0.517, 0.398], [6.519, 1.197, 10.315], [9.322, 7.424, 6.806], [0.789, 3.694, 1.701], [0.417, 6.07, 3.875], [1.059, 9.225, 5.626], [8.385, 4.404, 4.3]], "Zn": [[10.388, 4.683, 9.01], [7.452, 10.137, 7.905], [5.446, 3.552, 2.722], [3.067, 6.156, 0.951], [6.403, 8.608, 10.524], [4.649, 8.617, 2.553], [5.743, 7.269, 7.833], [7.618, 3.219, 7.982], [4.142, 10.502, 5.462], [0.036, 6.643, 0.623], [2.519, 0.884, 3.093], [8.084, 8.095, 2.087], [5.732, 6.182, 2.715], [4.709, 1.929, 7.781], [8.525, 3.713, 1.047], [2.201, 3.209, 8.078], [7.37, 1.584, 5.188], [6.412, 7.462, 5.009], [10.267, 1.517, 3.627]]}}, "run_times": ["r²SCAN response to a field in our DFT code, 4 runs (98 to 101 atoms): 28 to 33 s each on one H100."]}